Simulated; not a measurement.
{"formula": "Ti2NiAs2", "space_group": "P6_3/mmc", "property": "electric field gradients and quadrupole couplings", "method": {"name": "r²SCAN", "program": "our DFT code", "known_error": "In our tests on 74 crystals, 83 quadrupole couplings of various elements lay typically 10% from the measured ones, and within 25% four times in five, though small ones can be far off."}, "notes": ["The gradients are for atoms at rest. Vzz is the tensor's principal value of largest size. A coupling is the size of eQVzz/h, for the isotope's tabulated quadrupole moment Q (Stone, IAEA, INDC(NDS)-0833, 2021). A site's number counts its element's sites in the structure's order.", "The gradient at Ni is less sure than the known error says. In our repeats of gradients over 0.3 × 10²¹ V/m² that passed our other checks, our DFT code's and VASP's sizes differed by over a quarter at 17 of 48 sites of Ni and 12 of 44 of Ir, against 4% of all others."], "caution": "Some of these results are doubtful; see the notes after them.", "values": {"sites": {"Ti": {"Vzz_1e21_V_per_m2": -0.88, "asymmetry": 0.0, "isotope": "49Ti", "quadrupole_coupling_size_MHz": 5.23, "highest_NQR_line_MHz": 1.12}, "Ni": {"Vzz_1e21_V_per_m2": -2.23, "asymmetry": 0.0, "isotope": "61Ni", "quadrupole_coupling_size_MHz": 8.75, "highest_NQR_line_MHz": 4.38}, "As1": {"Vzz_1e21_V_per_m2": 7.91, "asymmetry": 0.0, "Vzz_axis": "along c", "isotope": "75As", "quadrupole_coupling_size_MHz": 59.5, "highest_NQR_line_MHz": 29.8}, "As2": {"Vzz_1e21_V_per_m2": 1.18, "asymmetry": 0.0, "Vzz_axis": "along c", "isotope": "75As", "quadrupole_coupling_size_MHz": 8.87, "highest_NQR_line_MHz": 4.43}}}, "structure": {"cell": {"a": 3.838, "c": 12.012}, "sites": [["Ti", "4f", "1/3", "2/3", 0.6103], ["Ni", "2b", 0, 0, 0.25], ["As", "2a", 0, 0, 0], ["As", "2c", "1/3", "2/3", 0.25]], "relaxed_in": "r²SCAN", "starting_structure": "a calculated one from the Alexandria database"}, "ground_state": {"method": "r²SCAN", "program": "our DFT code", "energy_above_hull_meV_per_atom": 67, "magnetic_order": "none"}, "notes_on_the_results": {"notes": ["By Löwdin's projections, As1's p orbital along the axis of Vzz holds 1.28 electrons, and the two across it 1.35 each on average; As2's p orbital along the axis of Vzz holds 1.37 electrons, and the two across it 1.32 each on average. These counts move charge from anions to cations, so they compare only between sites with like neighbours, and to about 0.03 electron. In our tests an imbalance of under 0.2 electron followed the gradient poorly.", "At Ti and Ni, a coarser mesh of k-points may change the gradient by up to a quarter, or by 0.04 × 10²¹ V/m² where it is small."]}, "run_times": {"this_property": ["Our DFT code, r²SCAN single point with electric field gradients, 2 runs (10 atoms): 10 s (1,734 k-points) and 16 s (3,087 k-points) on 16 vCPUs (AMD EPYC).", "Our DFT code, r²SCAN single point (10 atoms, 676 k-points): 30 s on 4 vCPUs (Intel Xeon).", "Together these used 8.9 vCPU-minutes."]}}